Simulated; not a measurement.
{"formula": "C18H15Br2NO2", "space_group": "Pc", "property": "band gap", "method": {"name": "HSE06, without phonons or spin–orbit coupling, but for the values that name the coupling", "program": "dft", "known_error": ""}, "notes": ["Coordinates of k are in the reciprocal axes of the conventional cell."], "structure": {"cell": {"a": 9.156, "b": 4.797, "c": 18.776, "beta": 91.98}, "sites": [["C", "2a", 0, 0.0745, 0], ["C", "2a", 0.1315, 0.0414, 0.5397], ["C", "2a", 0.1577, 0.1341, 0.7775], ["C", "2a", 0.1883, 0.0063, 0.7134], ["C", "2a", 0.2536, 0.3347, 0.805], ["C", "2a", 0.315, 0.0724, 0.6773], ["C", "2a", 0.3506, 0.0744, 0.1116], ["C", "2a", 0.3784, 0.409, 0.7697], ["C", "2a", 0.4077, 0.2778, 0.706], ["C", "2a", 0.485, 0.1716, 0.0961], ["C", "2a", 0.5188, 0.2995, 0.0245], ["C", "2a", 0.5246, 0.0894, 0.9645], ["C", "2a", 0.6147, 0.2167, 0.1415], ["C", "2a", 0.6475, 0.1729, 0.2139], ["C", "2a", 0.711, 0.3783, 0.102], ["C", "2a", 0.7714, 0.2973, 0.2438], ["C", "2a", 0.8392, 0.4903, 0.1314], ["C", "2a", 0.8682, 0.4511, 0.2039], ["H", "2a", 0.0028, -0.0055, 0.4447], ["H", "2a", 0.061, 0.0767, 0.8058], ["H", "2a", 0.1141, 0.1506, 0.1917], ["H", "2a", 0.2128, 0.3512, 0.055], ["H", "2a", 0.4165, 0.0006, 0.4542], ["H", "2a", 0.4512, 0.433, 0.2917], ["H", "2a", 0.4441, 0.4704, 0.0102], ["H", "2a", 0.5048, 0.3347, 0.6781], ["H", "2a", 0.5596, 0.191, 0.916], ["H", "2a", 0.5765, 0.0535, 0.247], ["H", "2a", 0.6011, 0.0778, 0.4788], ["H", "2a", 0.9138, 0.3917, 0.5995], ["H", "2a", 0.9018, 0.0136, 0.5225], ["H", "2a", 0.9647, 0.4573, 0.7292], ["H", "2a", 0.9945, 0.3009, 1.0013], ["O", "2a", 0.1475, 0.2955, 0.548], ["O", "2a", 0.6631, 0.4268, 0.0345], ["N", "2a", 0.231, 0.1447, 0.0651], ["Br", "2a", 0.2139, 0.5129, 0.8924], ["Br", "2a", 0.8044, 0.2689, 0.3442]], "relaxed_in": "r²SCAN+rVV10", "starting_structure": "a measured one from the Crystallography Open Database"}, "values": {"band_gap_eV": 3.05, "gap_type": "indirect", "valence_top_at": "zone-boundary point k = (0, 0.5, 0)", "conduction_bottom_at": "zone-boundary point k = (0.5, 0, 0)", "least_direct_gap_eV": 3.12, "least_direct_gap_at": "zone-boundary point k = (0.5, 0, 0)", "band_gap_with_spin_orbit_eV": 3.05}, "ground_state": {"method": "r²SCAN+rVV10", "program": "dft", "energy_above_hull_meV_per_atom": 240, "band_gap_eV": 2.37, "magnetic_order": "none"}, "notes_on_the_results": {"notes": ["Spin–orbit coupling doesn't change the gap in r²SCAN on this structure, and so is taken not to change HSE06's.", "The remaining notes are on the crystal's structure and ground state.", "Its volume ends 5% smaller than in the measured structure from which it began. The calculation leaves out thermal and zero-point expansion."]}, "run_times": {"this_property": ["HSE06 single point with band energies (76 atoms, 15 k-points, bands at 7 k-points): 60 s on 32 vCPUs (Intel Xeon).", "r²SCAN single point, 2 runs (76 atoms): 19 s (12 k-points) and 57 s (48 k-points) on 16 vCPUs (Intel Xeon).", "r²SCAN single point with band energies, 3 runs (76 atoms, 12 k-points): from 42 s (bands at 34 k-points) to 70 s (bands at 63 k-points) on 16 vCPUs (Intel Xeon), summing to 2.7 min.", "r²SCAN+SOC single point with band energies (76 atoms, 12 k-points, with a search for the band edges over many further k-points): 5.8 min on 16 vCPUs (Intel Xeon).", "Together these used 3.1 vCPU-hours.", "Of these, the runs added for a study of the band edges with spin–orbit coupling (methods run: r²SCAN, r²SCAN+SOC) used 2.6 vCPU-hours.", "A calculation may also rest on runs that weren't added for it."]}}